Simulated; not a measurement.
{"formula": "Sc2Cr2O7", "space_group": "C2/m", "property": "magnetic ground state among collinear orders", "method": {"name": "r²SCAN+U (U = 1 eV on Cr)", "program": "dft", "known_error": "On oxides and halides with a U in our tests, it told rightly whether a magnet has a net moment or is an antiferromagnet in 158 of 184, missed measured ordered moments by 0.3 μB on average, and gave an order to 10 of 11 that really have none. Its competing phases and elements may have used one too. Put on one zero, their energies agreed within 0.13 meV per atom in nine of ten, but about one magnetic run in fifty ended in another state."}, "notes": ["The moments are spins alone, and a site's is that within a sphere whose radius is about 0.4 of its atom's shortest bond.", "In our tests on oxides, the gap in r²SCAN with a U missed measured ones by 0.5 eV on average, and was about as often too wide as too narrow."], "caution": "Some of these results are doubtful; see the notes after them.", "structure": {"cell": {"a": 6.26, "b": 8.903, "c": 5.022, "beta": 100.47}, "sites": [["Sc", "4g", 0, 0.3115, 0], ["Cr", "4i", 0.2535, 0, 0.3944], ["O", "2c", 0, 0, 0.5], ["O", "4i", 0.4302, 0, 0.7264], ["O", "8j", 0.2291, 0.1686, 0.2021]], "relaxed_in": "r²SCAN+U (U = 1 eV on Cr)", "starting_structure": "a calculated one from the Alexandria database"}, "values": {"magnetic_order": "antiferromagnetic", "kind_of_order_is_decided_in_this_method": true, "net_moment_μB_per_formula_unit": 0.0, "site_moments_μB": {"Cr": [1.49, -1.49]}, "list_of_orders": [{"order": "the ground state's order (spins opposed in none of the Cr–Cr pairs at 3.07 Å, all at 3.55 Å, half at 4.58 Å and none at 4.61 Å)", "energy_meV_per_magnetic_atom": -51}, {"order": "spins opposed in none of the Cr–Cr pairs at 3.07 Å, all at 3.55 Å, half at 4.58 Å and all at 4.61 Å", "energy_meV_per_magnetic_atom": -51}, {"order": "spins opposed in all of the Cr–Cr pairs at 3.07 Å, all at 3.55 Å, none at 4.58 Å and all at 4.61 Å", "energy_meV_per_magnetic_atom": -45}, {"order": "spins opposed in all of the Cr–Cr pairs at 3.07 Å, all at 3.55 Å, all at 4.58 Å and all at 4.61 Å", "energy_meV_per_magnetic_atom": -45}, {"order": "parallel spins", "energy_meV_per_magnetic_atom": 0}]}, "ground_state": {"method": "r²SCAN+U", "program": "dft", "energy_above_hull_meV_per_atom": 71}, "notes_on_the_results": {"notes": ["By their coarse meshes of k-points, the list's energies can be several meV off.", "Spins are parallel out to 3.08 Å, and opposed in all of the Cr–Cr pairs at 3.52 Å and in half at 4.58 Å. The spins form (1 1 −1) layers 1.1 to 2.8 Å apart, two up and two down. The pairs that O bridges at over 140° are Cr–O–Cr at 3.52 Å (180°), all opposed.", "This is the lowest state found from 13 collinear starts. The list's distances and energies, per Cr, are from rougher runs with fewer k-points, on the structure relaxed from parallel spins. With the two compared states relaxed and with the full k-points, this state lies 53 meV per Cr below parallel spins. The list leaves out further states, from −45 up.", "The electrons with a U may settle in several states, and this is the lowest that a search found in this cell."]}}